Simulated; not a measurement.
{"formula": "AgAuTeS3", "space_group": "P2_1/m", "property": "orbital make-up of the electronic states", "method": {"name": "r²SCAN, with Löwdin's projections of the states", "program": "our DFT code", "known_error": "In our tests on 61 crystals, our DFT code and VASP agreed within 0.05 eV on a centre and 1 point on a share nine times in ten, but another choice of orbitals often changes a share by 10 to 60% of itself, and typically moves a centre by 0.1 eV, or by 0.3 for an early metal's d and 0.7 for a metal's p."}, "notes": ["Our DFT code projects the states on free atoms' orbitals, made orthogonal by Löwdin's method, and our own script averages over energy, so counts and shares are approximate.", "A shell's centre is the mean energy of the middle 80% of its filled states, over all its element's atoms, and its marks are the means around their 10% and 90% points. Its count includes its share of the bonds, so a formally empty shell has one too.", "Energies are from the Fermi level, and states are counted down to −12 eV, or −17 for Te 5s, Te 5p and S 3p. A shell may have gaps between its marks, so its centre is a mean and needn't be a level. Weight in a distant band can pull a mark far out, and the centre too.", "Densities of states are of both spins, and are converged to about 5%, except beside narrow peaks and in dips. Those at the Fermi level are averaged over about 0.1 eV, so beside a steep edge they take in its tail.", "The rest of the states lies in shells that aren't named, such as most elements' outer s, or in no orbital, as between the atoms. Most metals' empty p shells aren't projected on, so their neighbours' counts and shares take in part of that weight.", "These states are calculated without spin–orbit coupling, which would split Au 5d and Te 5p.", "The remaining notes are on the crystal's structure and ground state.", "The ground state's two gaps alone don't show whether spin–orbit coupling has inverted the bands.", "r²SCAN puts Cu's and Ag's filled d levels too high, so such a compound's gap is typically 0.6 to 1.1 eV too narrow, and can close."], "values": {"filled_shells": {"Ag 4d": {"electrons_per_atom": 9.8, "centre_eV": -3.91, "lower_mark_eV": -5.0, "upper_mark_eV": -2.4}, "Au 5d": {"electrons_per_atom": 9.2, "centre_eV": -5.18, "lower_mark_eV": -6.9, "upper_mark_eV": -3.3}, "Te 5s": {"electrons_per_atom": 1.9, "centre_eV": -11.8, "lower_mark_eV": -15.2, "upper_mark_eV": -6.1}, "Te 5p": {"electrons_per_atom": 3.7, "centre_eV": -3.91, "lower_mark_eV": null, "upper_mark_eV": -0.9}, "S 3p": {"electrons_per_atom": 4.6, "centre_eV": -3.72, "lower_mark_eV": -6.8, "upper_mark_eV": -1.2}}, "states_at_the_fermi_level_per_eV_per_atom": 0.012, "mean_states_per_eV_per_atom_in_ranges_from_the_fermi_level": {"−1.5 to 0 eV": 0.4, "−0.3 to 0 eV": 0.036, "0 to 0.3 eV": 0.017, "0 to 1.5 eV": 0.25}, "shares_at_the_fermi_level_percent": {"S 3p": 45, "Te 5p": 33, "Ag 4d": 8, "Au 5d": 6, "Te 5s": 1, "the rest": 8}, "states_at_the_fermi_level_per_eV_per_atom_of_its_element": {"Ag 4d": 0.006, "Au 5d": 0.004, "Te 5s": 0.0, "Te 5p": 0.023, "S 3p": 0.011}}, "structure": {"cell": {"a": 4.466, "b": 7.578, "c": 8.287, "beta": 91.45}, "sites": [["Ag", "2e", 0.4898, 0.25, 0.6587], ["Au", "2a", 0, 0, 0], ["Te", "2e", 0.4426, 0.25, 0.3301], ["S", "2e", 0.2968, 0.25, 0.9411], ["S", "4f", 0.0979, 0.0067, 0.2849]], "relaxed_in": "r²SCAN", "starting_structure": "a calculated one, made by putting other elements into a structure from the Materials Project or the Crystallography Open Database and relaxing it with the learned potential PET-OMat"}, "ground_state": {"method": "r²SCAN", "program": "our DFT code", "energy_above_hull_meV_per_atom": 18, "magnetic_order": "none"}, "notes_on_the_results": {"notes": ["Part of Te 5p lies far down, among the s bands, which pull its lower mark down to −9.0 eV, so that isn't given as a value.", "Within 1.5 eV of the Fermi level the density of states, per eV and atom and averaged over about 0.1 eV, is highest (0.79) at −1.35 eV. Within 1.5 eV of the Fermi level it is lowest (0.008) at +0.05 eV."]}, "run_times": {"this_property": ["Our DFT code, r²SCAN single point with density of states (12 atoms, 200 k-points, 1,080-point k-mesh for the density of states): 43 s on 16 vCPUs (AMD EPYC)."]}}